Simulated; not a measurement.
{"reaction": "Al(iPr)3 + NH3 → Al(iPr)2(NH2) + C3H8", "what": "Exchange of iPr in triisopropylaluminium with NH3, in the gas", "ligands": {"iPr": "isopropyl", "NH2": "amido"}, "about": "Each species is calculated as one uncharged molecule in vacuum, in its lowest form found, whatever its form in a real solid, liquid or vapour. Molecules are chosen to fill series, and some have never been made.", "series": ["Exchange of X in AlX3 with NH3, in the gas", "Exchange of iPr in Al(iPr)3 with a co-reactant, in the gas"], "method": {"program": "The DFT code, in Gaussian basis sets, with all electrons and scalar relativity (X2C).", "structures": "Shapes, conformers and spins were searched with the learned potential OrbMol-v2. The lowest few of each spin were then relaxed in PBE0-D3(BJ), which also gave the harmonic vibrations. That used x2c-TZVPPall on C and H, and the energies' basis on other atoms.", "energies": "Single points on those structures, each with a search for lower electronic states, in x2c-TZVPPall (quadruple zeta from K on) with added diffuse functions, and with no counterpoise correction. Open shells are unrestricted, and so is a singlet where that lowers it. Each species has the spin that is lowest in ωB97M-V, which is the main method. ωB97M(2) is a double hybrid.", "CCSD(T)": "On restricted Hartree–Fock orbitals, in x2c-TZVPPall, plus MP2's change on going to x2c-QZVPPall with added diffuse functions. Hf to Hg instead have cc-pwCVTZ-PP and cc-pwCVQZ-PP, with core potentials. The valence is correlated, with any shells just under it, and the rest is frozen. It isn't extrapolated to a complete basis.", "thermal_terms": "An ideal gas at 1 bar, of rigid rotors with PBE0-D3(BJ)'s unscaled harmonic vibrations. The entropy of modes under about 100 cm⁻¹ is damped by Grimme's formula. Only one conformer counts, so entropies and free energies of floppy molecules are rough. All the methods share these terms, and the spin–orbit shift.", "charges_and_bond_orders": "Intrinsic charges and spin populations come from the DFT code's own form of intrinsic atomic orbitals, and bond orders are Wiberg–Mayer indices in similar orbitals.", "spin_orbit_coupling": "Only degenerate radicals' first-order lowering is counted, from their PBE0 orbitals, or for a free atom from the DFT code's built-in PBE atom."}, "check_against_measurements": "This reaction counts as unchecked, as the check had too few cases like it. On 30 measured exchange enthalpies (nearly all the mean, per ligand, of replacing all of a centre's halides, methyls or hydrides with HF or water), ωB97M-V is off by a mean of 5 kJ/mol (11%), and passes the marks that were set beforehand.", "check_of_the_search": "Of 139 random reactions that were searched again, with 2.5 times the effort and other random starts, 0 of 263 species and 2 of 32 saddles came out over 4 kJ/mol lower. The largest fall in a barrier was 41 kJ/mol (13%). The reaction enthalpies moved by a mean of 0.1 kJ/mol (0.04%). That leaves out 1 whose repeat hadn't ended.", "products_less_reactants": {"enthalpy_at_298_K_kJ_per_mol": {"ωB97M-V": -118.7, "PBE0-D3(BJ)": -114.0, "r²SCAN-D4": -122.9, "ωB97M(2)": -120.4, "CCSD(T)": -121.1}, "agreement": "The 5 values agree on its sign. They span 9 kJ/mol, or 7% of ωB97M-V's.", "its_parts_kJ_per_mol": {"ωB97M-V electronic energy": -120.8, "spin–orbit shift": 0.0, "PBE0-D3(BJ) zero-point energy": 6.3, "heating to 298 K": -4.2}, "PBE0-D3(BJ)_entropy_at_298_K_J_per_mol_K": 5, "ωB97M-V_Gibbs_energy_at_1_bar_kJ_per_mol": {"298 K": -120, "500 K": -123, "700 K": -126}, "D3(BJ)_dispersion's_part_of_PBE0's_value_kJ_per_mol": 9.1}, "barrier": {"path": "One step, in the reactant's spin, in which one molecule of the co-reactant binds to the centre, and passes a hydrogen to the leaving ligand's donor atom. No other mechanism was searched, and one may be faster. Any complex of the two reactants isn't calculated here. Where a Lewis acid meets a base such as NH3 or H2O, the barrier from their complex can be higher by 100 kJ/mol or more.", "search": "It's the lowest found in 32 tries with the learned potential OrbMol-v2, refined in PBE0-D3(BJ). Only the potential's own saddle, which lies close by, was followed downhill to both sides.", "check_against_measurements": "This kind of step is unchecked, as the check had no such case. A check on 9 measured activation energies (of β-hydride elimination from alkyls of B, Al and Ga, and of the decay of SiH4, Si2H6 and GeH4) missed its marks, as only 5 gave a saddle in PBE0. With ωB97M-V added for such saddles, 9 of the same cases give one, and ωB97M-V is off by a mean of 10 kJ/mol (6.3%), and most on Si2H6, whose saddle lies under its products. Its changes between like molecules are 83% off, and too few are clear for a verdict.", "from_the_separate_reactants_to_the_saddle_without_tunnelling": {"enthalpy_at_298_K_kJ_per_mol": {"ωB97M-V": 1.4, "PBE0-D3(BJ)": -11.6, "r²SCAN-D4": -19.0, "ωB97M(2)": 5.0, "CCSD(T)": 2.6}, "agreement": "The 5 values disagree on its sign. They span 24 kJ/mol.", "its_parts_kJ_per_mol": {"ωB97M-V electronic energy": 7.9, "spin–orbit shift": 0.0, "PBE0-D3(BJ) zero-point energy": -0.9, "heating to 298 K": -5.6}, "PBE0-D3(BJ)_entropy_at_298_K_J_per_mol_K": -169, "ωB97M-V_Gibbs_energy_at_1_bar_kJ_per_mol": {"298 K": 52, "500 K": 86, "700 K": 118}, "D3(BJ)_dispersion's_part_of_PBE0's_value_kJ_per_mol": -15.2}, "saddle_in_PBE0-D3(BJ)": {"imaginary_wavenumber_cm⁻¹": 1427, "breaking": [{"bond": "N–H", "length_Å": 1.304, "order": 0.44}, {"bond": "Al–C", "length_Å": 2.179, "order": 0.35}], "forming": [{"bond": "C–H", "length_Å": 1.46, "order": 0.34}, {"bond": "Al–N", "length_Å": 1.931, "order": 0.52}], "moving_hydrogen's_intrinsic_charge_e": 0.28, "centre's_intrinsic_charge_e": 1.1, "atoms_Å": "Al 0.000 0.000 0.000; C -2.445 -0.634 2.085; C -1.464 -1.208 1.070; C -1.175 -2.683 1.319; H -3.370 -1.218 2.136; H -2.013 -0.633 3.091; H -2.718 0.397 1.851; H -1.952 -1.136 0.080; H -0.659 -2.825 2.274; H -2.092 -3.280 1.360; H -0.537 -3.109 0.541; C -0.024 -1.685 -2.396; C 0.913 -1.164 -1.308; C 2.101 -0.430 -1.931; H -0.853 -2.268 -1.987; H 0.502 -2.327 -3.113; H -0.461 -0.863 -2.973; H 1.307 -2.032 -0.762; H 2.649 -1.066 -2.636; H 2.820 -0.088 -1.180; H 1.775 0.453 -2.490; C -2.153 1.593 -1.176; C -0.790 1.743 -0.502; C -0.862 2.748 0.645; H -2.542 2.558 -1.524; H -2.899 1.183 -0.488; H -2.117 0.928 -2.043; H -0.099 2.155 -1.253; H -1.518 2.399 1.449; H -1.261 3.715 0.314; H 0.119 2.942 1.088; N 0.881 0.015 1.718; H -0.246 -0.635 1.635; H 0.865 0.820 2.327; H 1.695 -0.548 1.918"}}, "rates": {"method": "Transition-state theory for this one path, with no tunnelling or recrossing, for a free precursor molecule in 100 Pa of the co-reactant. It's capped where the step or its reverse would outrun the collisions of hard spheres 5 Å across. Where the two bind by over about 90 kJ/mol, most of the precursor can be held as their complex, and reacts more slowly than this. It's the forward rate alone, in the high-pressure limit, so a small molecule at a reactor's pressure can be far slower, and a surface far faster. The rates aren't checked against measurements, and an error of 10 kJ/mol changes one 8-fold at 300 °C. The methods share their entropies, whose error can be tenfold too, and isn't in the spread.", "200 °C": {"log10_of_the_rate_per_s": {"ωB97M-V": 1.0, "PBE0-D3(BJ)": 2.5, "r²SCAN-D4": 3.3, "ωB97M(2)": 0.6, "CCSD(T)": 0.9}, "spread_across_methods_in_powers_of_ten": 2.6, "in_ωB97M-V": {"set_by": "the saddle", "ΔH_kJ_per_mol": 2, "log10_of_the_prefactor_of_exp(−ΔH/RT)_per_s": 1.2}}, "300 °C": {"log10_of_the_rate_per_s": {"ωB97M-V": 1.2, "PBE0-D3(BJ)": 2.4, "r²SCAN-D4": 3.0, "ωB97M(2)": 0.9, "CCSD(T)": 1.1}, "spread_across_methods_in_powers_of_ten": 2.2, "in_ωB97M-V": {"set_by": "the saddle", "ΔH_kJ_per_mol": 3, "log10_of_the_prefactor_of_exp(−ΔH/RT)_per_s": 1.4}}, "400 °C": {"log10_of_the_rate_per_s": {"ωB97M-V": 1.3, "PBE0-D3(BJ)": 2.3, "r²SCAN-D4": 2.9, "ωB97M(2)": 1.0, "CCSD(T)": 1.2}, "spread_across_methods_in_powers_of_ten": 1.9, "in_ωB97M-V": {"set_by": "the saddle", "ΔH_kJ_per_mol": 4, "log10_of_the_prefactor_of_exp(−ΔH/RT)_per_s": 1.6}}}, "species": [{"species": "Al(iPr)3", "name": "triisopropylaluminium", "formula": "C9H21Al", "spin": "singlet", "starts_relaxed": {"by the learned potential": 32, "by DFT, until clearly higher": 2}, "in_PBE0-D3(BJ)": {"bonds_to_the_centre": [{"ligand": "iPr", "count": 3, "distances_Å": {"Al–C": 1.978}, "bond_order": 0.79, "relaxed_force_constant_N_per_m": 207, "ligand's_intrinsic_charge_e": -0.36}], "angles_degrees": {"C–Al–C": [119, 120]}, "centre's_charge_e": {"intrinsic": 1.09, "Bader": 2.26}, "dipole_moment_D": 0.14, "highest_filled_level_eV": -6.53, "orbital_gap_eV": 5.87, "zero_point_energy_kJ_per_mol": 730.2, "entropy_at_298_K_J_per_mol_K": 526, "strongest_harmonic_infrared_bands_[cm⁻¹,km/mol]": [[630, 157], [3006, 308], [3063, 106], [3071, 124], [3098, 123]], "atoms_Å": "Al 0.000 0.000 0.000; C -1.079 -0.621 2.599; C -1.261 -1.022 1.131; C -1.135 -2.534 0.968; H -1.787 -1.151 3.247; H -0.077 -0.868 2.965; H -1.232 0.449 2.762; H -2.278 -0.726 0.836; H -0.130 -2.882 1.227; H -1.835 -3.070 1.619; H -1.330 -2.859 -0.057; C 2.336 -0.175 -1.808; C 1.662 -0.866 -0.628; C 2.619 -0.947 0.567; H 1.714 -0.189 -2.707; H 3.289 -0.654 -2.066; H 2.558 0.873 -1.587; H 1.417 -1.895 -0.921; H 3.557 -1.447 0.297; H 2.191 -1.498 1.410; H 2.893 0.049 0.934; C -0.955 1.940 -1.857; C -0.362 1.893 -0.444; C -1.276 2.612 0.542; H -1.153 2.971 -2.174; H -1.912 1.410 -1.912; H -0.291 1.496 -2.605; H 0.599 2.422 -0.476; H -2.235 2.097 0.651; H -1.500 3.634 0.213; H -0.835 2.683 1.540"}}, {"species": "NH3", "name": "ammonia", "formula": "H3N", "smiles": "N", "spin": "singlet"}, {"species": "Al(iPr)2(NH2)", "name": "amidodiisopropylaluminium", "formula": "C6H16AlN", "spin": "singlet", "starts_relaxed": {"by the learned potential": 32, "by DFT, until clearly higher": 3}, "in_PBE0-D3(BJ)": {"bonds_to_the_centre": [{"ligand": "iPr", "count": 2, "distances_Å": {"Al–C": 1.972}, "bond_order": 0.79, "relaxed_force_constant_N_per_m": 213, "ligand's_intrinsic_charge_e": -0.36}, {"ligand": "NH2", "count": 1, "distances_Å": {"Al–N": 1.775}, "bond_order": 1.0, "relaxed_force_constant_N_per_m": 375, "ligand's_intrinsic_charge_e": -0.39}], "angles_degrees": {"C–Al–C": [123], "C–Al–N": [119]}, "centre's_charge_e": {"intrinsic": 1.12, "Bader": 2.31}, "dipole_moment_D": 0.46, "highest_filled_level_eV": -6.58, "orbital_gap_eV": 6.17, "zero_point_energy_kJ_per_mol": 555.5, "entropy_at_298_K_J_per_mol_K": 455, "strongest_harmonic_infrared_bands_[cm⁻¹,km/mol]": [[685, 142], [814, 114], [3010, 220], [3071, 139], [3096, 128]], "atoms_Å": "Al 0.000 0.000 0.000; C -1.641 2.381 -0.239; C -1.695 0.957 0.316; C -2.132 0.955 1.779; H -2.607 2.889 -0.137; H -0.907 2.993 0.295; H -1.372 2.406 -1.298; H -2.456 0.412 -0.261; H -1.406 1.472 2.414; H -3.092 1.466 1.914; H -2.245 -0.058 2.175; C 2.141 -0.900 -1.796; C 0.909 -0.001 -1.750; C -0.063 -0.343 -2.881; H 2.881 -0.626 -1.040; H 2.640 -0.852 -2.772; H 1.878 -1.949 -1.627; H 1.244 1.034 -1.912; H 0.419 -0.265 -3.862; H -0.935 0.317 -2.894; H -0.435 -1.368 -2.793; N 0.736 -0.898 1.343; H 0.365 -0.952 2.277; H 1.589 -1.430 1.285"}}, {"species": "C3H8", "name": "propane", "formula": "C3H8", "smiles": "CCC", "spin": "singlet"}], "run_times": ["search over shapes, conformers and spins, with the learned potential OrbMol-v2, 4 runs (4 to 31 atoms): 11 to 150 s each on 4 vCPUs (AMD EPYC, Intel Xeon).", "PBE0-D3(BJ) relaxations and vibrations, in the DFT code (31 atoms): 191 s on 16 vCPUs (Intel Xeon).", "single points in four functionals, with PBE0's charges and bond orders, in the DFT code, 2 runs (31 to 35 atoms): 99 to 138 s each on 16 vCPUs (AMD EPYC).", "PBE0-D3(BJ) relaxations and vibrations, in the DFT code, 2 runs (4 to 11 atoms): 7 to 12 s each on 4 vCPUs (AMD EPYC).", "single points in four functionals, with PBE0's charges and bond orders, in the DFT code, 2 runs (4 to 11 atoms): 15 to 34 s each on 4 vCPUs (AMD EPYC).", "PBE0-D3(BJ) relaxations and vibrations, in the DFT code (24 atoms): 205 s on 8 vCPUs (AMD EPYC).", "single points in four functionals, with PBE0's charges and bond orders, in the DFT code (24 atoms): 120 s on 8 vCPUs (AMD EPYC).", "CCSD(T) in a triple-zeta basis, and MP2 in a quadruple-zeta one, in the DFT code, 2 runs (31 to 35 atoms): 32 to 56 s each on one H200.", "CCSD(T) in a triple-zeta basis, and MP2 in a quadruple-zeta one, in the DFT code (4 atoms): 3 s on 4 vCPUs (AMD EPYC).", "CCSD(T) in a triple-zeta basis, and MP2 in a quadruple-zeta one, in the DFT code (24 atoms): 247 s on 32 vCPUs (AMD EPYC).", "CCSD(T) in a triple-zeta basis, and MP2 in a quadruple-zeta one, in the DFT code (11 atoms): 12 s on 8 vCPUs (AMD EPYC).", "search for the saddle point, with the learned potential OrbMol-v2 (35 atoms): 631 s on 4 vCPUs (Intel Xeon).", "PBE0-D3(BJ) saddle search and vibrations, in the DFT code (35 atoms): 157 s on 16 vCPUs (AMD EPYC)."]}